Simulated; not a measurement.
{"formula": "La5Ir2Sn", "space_group": "I4/mcm", "property": "Bader charges", "method": {"name": "r²SCAN, with Bader's analysis of the density", "program": "our DFT code", "known_error": "In our tests on over 100 crystals, our DFT code's and VASP's mean charges of an element differed by 0.01 e in the median, and by about 0.3 e at most, in perchlorates, where our DFT code's match a calculation with all the electrons."}, "notes": ["A Bader charge is not an oxidation state: in a salt it's usually smaller, and in an alloy it also counts how the atoms share the space.", "Our own script averages the atoms' charges, and gives any maximum of the density on a bond between two like atoms of a non-metal or metalloid to those atoms.", "Electrons between the atoms, as in an electride, count as an atom's unless the density has a maximum there.", "The values leave out spin–orbit coupling."], "caution": "The crystal's structure or ground state is in some doubt; see the notes after the results.", "structure": {"cell": {"a": 8.134, "c": 14.198}, "sites": [["La", "4c", 0, 0, 0], ["La", "16l", 0.1605, 0.6605, 0.1322], ["Ir", "8h", 0.3586, 0.8586, 0], ["Sn", "4a", 0, 0, 0.25]], "relaxed_in": "r²SCAN", "starting_structure": "a calculated one from the Alexandria database"}, "values": {"mean_charges_e": {"La": 1.19, "Ir": -2.02, "Sn": -1.92}, "mean_basin_volumes_Å3": {"La": 25.8, "Ir": 31.1, "Sn": 43.8}}, "ground_state": {"method": "r²SCAN", "program": "our DFT code", "energy_above_hull_meV_per_atom": 6, "magnetic_order": "ferromagnetic", "kind_of_order_is_decided_in_this_method": false}, "notes_on_the_results": {"notes": ["The remaining notes are on the crystal's structure and ground state.", "DFT often gives a metal weak moments that the real one lacks, so this one's may not be real."]}, "run_times": {"this_property": ["Our DFT code, r²SCAN single point with Bader charges (16 atoms, 200 k-points, spin-polarised): 59 s on 16 vCPUs (AMD EPYC)."]}}